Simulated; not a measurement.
{"formula": "PaO2Cl", "space_group": "Cmcm", "property": "relaxed structure and formation energy", "method": {"name": "r²SCAN+rVV10", "program": "dft", "known_error": "On compounds of Pa to Cm in our tests, with or without rVV10, it missed over 50 measured formation enthalpies by 0.07 to 0.08 eV per atom and 147 volumes by 2.2% on average. Its competing phases and elements may have used any of our builds. Put on one zero, their energies agreed within 0.13 meV per atom in nine of ten, but about one magnetic run in fifty ended in another state."}, "notes": ["A learned potential took the relaxation's first steps, and DFT finished it. No distortion of lower symmetry was looked for, except any that an order of spins or orbitals brings, so the crystal may be unstable against one.", "The values with spin–orbit coupling rest on a further run, with no atom moved. All the others leave it out. With Pa to Cm we haven't tested the coupling's effect on the formation energy against measurement, and it can differ much between functionals and between programs.", "The hull is built from a list of measured and predicted phases of these elements, in the same method. Most of those were relaxed by a learned potential and then loosely by DFT, which in a few left the potential's cell as it was.", "In our tests the cohesive energies of Th to Cm missed by up to 1 eV per atom.", "A label such as O1 counts that element's sites, in the structure's order.", "The formation energy is relative to tetragonal Pa, O₂ molecules and Cl₂ molecules.", "Our list of phases has no other structure of this formula, so none was compared.", "Few compounds of Pa have been made, so a missing competing phase is likelier than usual.", "Protactinium has no stable isotope, so this crystal is radioactive.", "Where empty 5f levels set the gap, that in r²SCAN+rVV10 can be far narrower than a hybrid functional's, and we haven't tested it against measurement.", "With spin–orbit coupling a gap in r²SCAN+rVV10 is usually too narrow, so it needn't be nearer the real one than the gap without."], "values": {"formation_energy_eV_per_atom": -3.411, "energy_above_hull_meV_per_atom": 0, "cohesive_energy_eV_per_atom": 6.88, "band_gap_eV": 2.95, "gap_is_direct": false, "least_direct_gap_eV": 3.04, "density_g_per_cm3": 6.35, "volume_Å3_per_atom": 19.52, "magnetic_order": "none", "formation_energy_with_spin_orbit_eV_per_atom": -3.435, "band_gap_with_spin_orbit_eV": 2.49, "least_direct_gap_with_spin_orbit_eV": 2.64, "dimensions_of_bonding": 2, "is_polar": false, "nearest_neighbours_Å": {"Pa–O": 2.08, "Pa–Cl": 2.83}, "neighbours": {"Pa": "5 O (2 at 2.08, 2 at 2.19 and 1 at 2.31 Å) and 2 Cl at 2.83 Å [distorted PaO₅Cl₂ pentagonal bipyramid]", "O1": "2 Pa at 2.08 Å (179° apart)", "O2": "3 Pa (2 at 2.19 and 1 at 2.31 Å)", "Cl": "2 Pa at 2.83 Å (90° apart)"}, "shortest_distances_of_other_pairs_Å": {"Pa–Pa": 3.78}, "lowest_mixture_of_other_formulas": [{"formula": "Pa2O5", "space_group": "R-3m", "share_of_atoms": 0.583, "formation_energy_eV_per_atom": -3.888, "structure_is_from": "our own calculations"}, {"formula": "PaOCl3", "space_group": "C2/m", "share_of_atoms": 0.417, "formation_energy_eV_per_atom": -2.676, "structure_is_by_analogy": true}], "energy_above_that_mixture_meV_per_atom": -28}, "structure": {"cell": {"a": 4.166, "b": 18.718, "c": 4.006}, "sites": [["Pa", "4c", 0, 0.0855, 0.25], ["O", "4c", 0, 0.5863, 0.25], ["O", "4c", 0, 0.962, 0.25], ["Cl", "4c", 0, 0.8076, 0.25]], "relaxed_in": "r²SCAN+rVV10", "before_relaxation": {"source": "a guess, made by putting other elements into another crystal's structure, and relaxing or resizing it with learned potentials", "space_group": "Cmcm", "cell": {"a": 4.178, "b": 20.305, "c": 4.012}, "sites": [["Pa", "4c", 0, 0.0788, 0.25], ["O", "4c", 0, 0.5796, 0.25], ["O", "4c", 0, 0.9649, 0.25], ["Cl", "4c", 0, 0.8221, 0.25]]}}, "notes_on_the_results": {"notes": ["Through its 5 O and 2 Cl, Pa shares edges with 4 Pa, and corners with 2 Pa.", "The strongest bonds, judged by their lengths, form layers, and the shortest contact between those is Cl–Cl at 3.61 Å.", "No moments survive from a start with parallel spins.", "The band gap is indirect, from Γ to the zone-boundary point k = (0.5, 0.5, 0). The least direct gap lies at Γ. Here k is in the reciprocal axes of the conventional cell."]}, "run_times": {"relaxation_and_ground_state": ["The learned potential PET-MAD, first guess at the structure, which DFT may not use (8 atoms): 11 s on 4 vCPUs (Intel Xeon).", "r²SCAN+rVV10 single point, 2 runs (8 atoms): 4 s (48 k-points) and 7 s (60 k-points, spin-polarised) on 4 vCPUs (AMD EPYC).", "r²SCAN+rVV10 relaxation (8 atoms, 60 k-points, 9 steps): 12 s on 4 vCPUs (AMD EPYC).", "r²SCAN+rVV10 relaxation (8 atoms, 270 k-points, 2 steps): 6 s on 16 vCPUs (AMD EPYC).", "r²SCAN+rVV10 single point with band energies, 3 runs (8 atoms, 60 k-points): from 5 s (bands at 10 k-points) to 11 s (bands at 91 k-points) on 4 vCPUs (AMD EPYC), summing to 22 s.", "r²SCAN+rVV10+SOC single point with band energies, 2 runs (8 atoms, 48 k-points): 6 s (bands at 13 k-points) and 11 s (with a search for the band edges over many further k-points) on 16 vCPUs (AMD EPYC).", "Together these used 9.9 vCPU-minutes."]}}